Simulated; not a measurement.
{"guest": "Zn", "face": "CsCl-type RuSi(110)", "about": "Zn in place of Si, from the face inwards. That bears on whether it gathers at the face of a growing film of RuSi, or is buried in it. The face was cut from the crystal with a = 2.93 Å, with Ru and Si outermost.", "method": "Plane-wave PAW DFT in VASP 6.6.1, with its usual datasets at 450 eV. rev-vdW-DF2 made the structures, from the proposals of the learned potential PET-MAD. RPBE, BEEF-vdW and r²SCAN+rVV10 are single points on those, with all lengths scaled to each one's own lattice. The face is an ideal one, in a small cell with no other defect, and energies are electronic unless they say otherwise. The slab is Ru36Si36, 10.4 Å thick with its lowest 24 atoms held, in a cell of 0.73 nm² by 23.9 Å. Its k-mesh is 3×3 for structures and 4×4 shifted for energies, which are extrapolated from a Gaussian smearing of 0.2 eV, and have a dipole correction. The slab's runs have no spin, and each state was tested for a magnet from one start in rev-vdW-DF2. Against rev-vdW-DF2's, lengths are +0.6% in RPBE, +0.3% in BEEF-vdW, -0.6% in r²SCAN+rVV10. The guest is counted from solid Zn, and the atom that it replaces from solid Si, which needn't be in equilibrium with this compound.", "search": "One Si atom was replaced in each of 3 of its planes. At each site, PET-MAD relaxed 32 starts up to 1.5 Å off the site, and DFT the lowest one or two that stayed within 2.4 Å of it and left the other atoms on theirs. Any structure in which whole planes of the film had slid was set aside, even if lower, since these values are for the unfaulted film. The guest may be lower between the atoms, on top of the face, or where a neighbour has filled the site, none of which is sought here, and nor is any barrier.", "known_errors": ["Our check against measurements, mostly quoted ones, had only lone atoms in pure metals, with no halogen and only two on a lattice site. It added the interstitials' zero-point energies. For the deepest H's energy against the enthalpy of solution in the bulk, in 14 cases (H), rev-vdW-DF2 was off by a mean 0.11 eV (24% of their mean size), and by 21% in the changes between them, which met our mark. The first figure is 42% in RPBE, 52% in BEEF-vdW and 23% in r²SCAN+rVV10. For the face's state against the deepest, beside the enthalpy of segregation, in 15 cases (C, S, Si and H), rev-vdW-DF2 was off by a mean 0.29 eV (23% of their mean size), and by 56% in the changes between them, which missed our mark. The first figure is 25% in RPBE, 25% in BEEF-vdW and 30% in r²SCAN+rVV10. Those on a lattice site were off by 0.70 eV (50%) and 0.75 eV (79%), against measurements that we had marked beforehand as weak.", "In random samples, the differences between a case's states and tops moved by a mean 0.01 eV (1% of their mean size) and at most 0.10 eV, in 174 cases, with two more k-points each way in rev-vdW-DF2. Lone atoms' formation energies then moved by a mean 0.01 eV (1% of their mean size) and at most 0.14 eV, in 171 cases. The Bader charges' grid wasn't tested.", "Our DFT code, a second code with its own datasets, differed on the energies between states and tops by a mean 0.02 eV (1% of their mean size) and at most 0.14 eV, in 122 cases, and in r²SCAN+rVV10 by a mean 0.02 eV (1% of their mean size) and at most 0.15 eV, in 122 cases. It didn't repeat the formation energies.", "On lattice sites, a larger slab moved those differences in rev-vdW-DF2 by a mean 0.11 eV (13% of their mean size) and at most 0.53 eV, in 18 cases, and the formation energies by a mean 0.09 eV (5% of their mean size) and at most 0.59 eV, in 20 cases.", "Between the atoms, a larger slab moved those differences in rev-vdW-DF2 by a mean 0.08 eV (4% of their mean size) and at most 0.37 eV, in 9 cases, and the formation energies by a mean 0.05 eV (4% of their mean size) and at most 0.20 eV, in 9 cases.", "With three times the starts, on the same potential, 1 of 119 states and 1 of 15 tops were new or over 0.05 eV lower."], "sites": [{"site_under_the_outermost_atoms_Å": 0.0, "the_guest_lies": "in the site", "formation_energy_eV": {"rev-vdW-DF2": 0.52, "RPBE": 0.47, "BEEF-vdW": 0.4, "r²SCAN+rVV10": 0.57, "range": "0.17 eV, 35% of their mean size", "signs": "agree"}, "energy_over_that_at_4.2_Å_eV": {"rev-vdW-DF2": -0.24, "RPBE": -0.33, "BEEF-vdW": -0.34, "r²SCAN+rVV10": -0.11, "range": "0.23 eV, 90% of their mean size", "signs": "agree"}, "in_rev-vdW-DF2": {"move_off_the_site_Å": 0.35, "height_over_the_clean_face's_outermost_atoms_Å": 0.35, "nearest_neighbours_Å": {"Ru": [2.66, 2.66, 2.67, 2.67, 2.98, 2.98], "Si": [2.86, 2.86, 3.18, 3.18]}, "bader_charge_e": 0.28, "largest_move_of_a_film_atom_Å": 0.09, "it_and_its_neighbours_Å": "Zn 0.00 0.00 0.35; Ru 2.52 -0.69 -0.18; Ru -2.52 0.69 -0.18; Ru 1.53 2.12 -0.18; Ru -1.53 -2.12 -0.18; Si 0.95 -2.68 -0.02; Si -0.95 2.68 -0.02; Ru -0.49 1.40 -2.24; Ru 0.49 -1.40 -2.23; Si 1.94 0.68 -2.07; Si -1.94 -0.68 -2.07"}}, {"site_under_the_outermost_atoms_Å": 2.1, "the_guest_lies": "in the site", "formation_energy_eV": {"rev-vdW-DF2": 1.05, "RPBE": 1.07, "BEEF-vdW": 1.01, "r²SCAN+rVV10": 0.98, "range": "0.09 eV, 9% of their mean size", "signs": "agree"}, "energy_over_that_at_4.2_Å_eV": {"rev-vdW-DF2": 0.29, "RPBE": 0.27, "BEEF-vdW": 0.27, "r²SCAN+rVV10": 0.3, "range": "0.03 eV, 11% of their mean size", "signs": "agree"}, "in_rev-vdW-DF2": {"move_off_the_site_Å": 0.04, "height_over_the_clean_face's_outermost_atoms_Å": -2.14, "nearest_neighbours_Å": {"Ru": [2.53, 2.53, 2.6, 2.6, 2.6, 2.6, 2.6, 2.61], "Si": [2.89, 2.89, 2.89, 2.89, 2.92, 2.92]}, "bader_charge_e": 0.42, "largest_move_of_a_film_atom_Å": 0.07, "it_and_its_neighbours_Å": "Zn 0.00 0.00 -2.14; Ru 0.50 -1.42 -0.12; Ru -0.50 1.42 -0.12; Ru -2.50 0.70 -2.21; Ru 1.51 2.12 -2.21; Ru 2.51 -0.71 -2.21; Ru -1.51 -2.12 -2.21; Ru 0.50 -1.41 -4.28; Ru -0.50 1.41 -4.28; Si 0.96 -2.73 -2.10; Si -0.96 2.73 -2.10; Si -1.94 -0.68 -4.19; Si 1.94 0.68 -4.19; Si 1.93 0.68 -0.06; Si -1.93 -0.68 -0.06"}}, {"site_under_the_outermost_atoms_Å": 4.2, "the_guest_lies": "in the site", "formation_energy_eV": {"rev-vdW-DF2": 0.76, "RPBE": 0.8, "BEEF-vdW": 0.74, "r²SCAN+rVV10": 0.68, "range": "0.12 eV, 16% of their mean size", "signs": "agree"}, "in_rev-vdW-DF2": {"move_off_the_site_Å": 0.02, "height_over_the_clean_face's_outermost_atoms_Å": -4.23, "nearest_neighbours_Å": {"Ru": [2.57, 2.57, 2.59, 2.59, 2.6, 2.6, 2.6, 2.6], "Si": [2.88, 2.89, 2.89, 2.89, 2.94, 2.94]}, "bader_charge_e": 0.42, "largest_move_of_a_film_atom_Å": 0.07, "it_and_its_neighbours_Å": "Zn 0.00 0.00 -4.23; Ru -0.50 1.42 -2.15; Ru 0.50 -1.42 -2.15; Ru -2.49 0.71 -4.24; Ru 2.49 -0.70 -4.24; Ru 0.49 -1.41 -6.35; Ru -0.50 1.41 -6.35; Ru -1.51 -2.12 -4.23; Ru 1.51 2.12 -4.23; Si 1.93 0.68 -6.26; Si -1.93 -0.68 -6.26; Si 0.96 -2.73 -4.22; Si -0.96 2.73 -4.22; Si 1.93 0.68 -2.13; Si -1.93 -0.68 -2.13"}}], "run_times": ["rev-vdW-DF2 single points on a crystal at several volumes in VASP, 3 runs (2 atoms): 370 to 471 s each on 16 vCPUs (AMD EPYC).", "RPBE single points on a crystal at several volumes in VASP, 3 runs (2 atoms): 23 to 47 s each on 16 vCPUs (AMD EPYC).", "BEEF-vdW single points on a crystal at several volumes in VASP, 3 runs (2 atoms): 263 to 431 s each on 16 vCPUs (AMD EPYC, Intel Xeon).", "r²SCAN+rVV10 single points on a crystal at several volumes in VASP, 3 runs (2 atoms): 89 to 367 s each on 16 vCPUs (AMD EPYC).", "a search with the learned potential PET-MAD, 4 runs (72 atoms): 42 to 60 s each on 16 vCPUs (AMD EPYC).", "rev-vdW-DF2 relaxation of a slab in VASP, with the learned potential PET-MAD choosing the steps, 5 runs (72 atoms): 665 to 1,193 s each on 16 vCPUs (Intel Xeon).", "rev-vdW-DF2 single point on a slab in VASP, with Bader's charges by critic2, 4 runs (72 atoms): 579 to 766 s each on 16 vCPUs (AMD EPYC).", "RPBE, BEEF-vdW and r²SCAN+rVV10 single points on a slab in VASP, 4 runs (72 atoms): 3,263 to 4,886 s each on 16 vCPUs (AMD EPYC, Intel Xeon).", "rev-vdW-DF2 test for spin in VASP, 4 runs (72 atoms): 1,831 to 4,299 s each on 16 vCPUs (AMD EPYC)."]}